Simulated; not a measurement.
{"formula": "Li2GaGeS4", "space_group": "Pmn2_1", "property": "relaxed structure and formation energy", "method": {"name": "r²SCAN", "program": "dft", "known_error": "On compounds other than oxides and halides in our tests, it missed measured formation enthalpies by 0.06 eV per atom and volumes by 1.6% on average. Its competing phases and elements may have used any of our builds. Put on one zero, their energies agreed within 0.13 meV per atom in nine of ten, but about one magnetic run in fifty ended in another state."}, "notes": ["A learned potential took the relaxation's first steps, and DFT finished it. No distortion of lower symmetry was looked for, except any that an order of spins or orbitals brings, so the crystal may be unstable against one.", "The hull is built from a list of measured and predicted phases of these elements, in the same method. Most of those were relaxed by a learned potential and then loosely by DFT, which in a few left the potential's cell as it was.", "The states at the Fermi level are averaged over about 0.1 eV.", "A label such as S1 counts that element's sites, in the structure's order.", "Our list of phases has no other structure of this formula, so none was compared."], "values": {"formation_energy_eV_per_atom": -0.924, "energy_above_hull_meV_per_atom": 96, "cohesive_energy_eV_per_atom": 3.64, "band_gap_eV": 0.0, "states_at_fermi_level_per_eV_per_atom": 0.13, "unenhanced_sommerfeld_coefficient_mJ_per_K2_per_mol_of_atoms": 0.31, "density_g_per_cm3": 2.85, "volume_Å3_per_atom": 20.7, "magnetic_order": "none", "dimensions_of_bonding": 3, "is_polar": true, "nearest_neighbours_Å": {"Ga–S": 2.28, "Ge–S": 2.3, "Li–S": 2.43}, "neighbours": {"Li": "4 S at 2.43 to 2.47 Å [LiS₄ tetrahedron, angles 103 to 117°]", "Ga": "4 S (3 at 2.28 and 1 at 2.31 Å) [GaS₄ tetrahedron]", "Ge": "4 S (1 at 2.30, 1 at 2.33 and 2 at 2.42 Å) [GeS₄ tetrahedron, angles 105 to 126°]", "S1": "1 Ge at 2.30 Å, 1 Ga at 2.31 Å and 2 Li at 2.45 Å", "S2": "1 Ga at 2.28 Å, 1 Ge at 2.33 Å and 2 Li at 2.43 Å", "S3": "1 Ga at 2.28 Å, 1 Ge at 2.42 Å and 2 Li at 2.44 and 2.47 Å"}, "shortest_distances_of_other_pairs_Å": {"Ga–Ge": 3.72, "Li–Ge": 3.78, "Li–Ga": 3.81, "Li–Li": 3.82}, "lowest_mixture_of_other_formulas": [{"formula": "LiGaS2", "space_group": "Pna2_1", "share_of_atoms": 0.5, "formation_energy_eV_per_atom": -1.193, "structure_is_from": "the Materials Project"}, {"formula": "Li2GeS3", "space_group": "Cmc2_1", "share_of_atoms": 0.375, "formation_energy_eV_per_atom": -1.029, "structure_is_by_analogy": true}, {"formula": "GeS2", "space_group": "P2_1/c", "share_of_atoms": 0.094, "formation_energy_eV_per_atom": -0.402, "structure_is_from": "the Materials Project"}, {"formula": "Ge", "share_of_atoms": 0.031}], "energy_above_that_mixture_meV_per_atom": 96}, "structure": {"cell": {"a": 8.086, "b": 6.724, "c": 6.09}, "sites": [["Li", "4b", 0.2484, 0.1713, 0], ["Ga", "2a", 0, 0.347, 0.494], ["Ge", "2a", 0, 0.6789, 0.0047], ["S", "2a", 0, 0.3514, 0.1154], ["S", "2a", 0, 0.666, 0.6231], ["S", "4b", 0.2333, 0.1833, 0.6006]], "relaxed_in": "r²SCAN", "before_relaxation": {"source": "a calculated one from the Alexandria database", "space_group": "Pmn2_1", "cell": {"a": 8.045, "b": 6.854, "c": 6.202}, "sites": [["Li", "4b", 0.2499, 0.172, 0], ["Ga", "2a", 0, 0.343, 0.4946], ["Ge", "2a", 0, 0.6717, 0.0046], ["S", "2a", 0, 0.3452, 0.12], ["S", "2a", 0, 0.6582, 0.6224], ["S", "4b", 0.234, 0.1774, 0.605]]}}, "notes_on_the_results": {"notes": ["Through its 4 S, Li shares corners with 4 Li (Li–S–Li 102 to 114°), 4 Ga and 4 Ge. Through its 4 S, Ga shares corners with 8 Li and 4 Ge. Through its 4 S, Ge shares corners with 8 Li and 4 Ga.", "The formation energy is relative to bcc Li, α-Ga, diamond Ge and orthorhombic S₈.", "No lower state came from starting with parallel or opposed spins. The first, coarse run had moments, which died in the relaxation.", "Its electrons could fill whole bands, but these overlap the next by at least 1.43 eV."]}, "run_times": {"relaxation_and_ground_state": ["The learned potential PET-MAD, first guess at the structure, which DFT may not use (16 atoms): 11 s on 4 vCPUs (Intel Xeon).", "r²SCAN single point, 3 runs (16 atoms): from 13 s (96 k-points, light settings) to 33 s (36 k-points, spin-polarised) on 4 vCPUs (Intel Xeon), summing to 65 s.", "r²SCAN single point, 8 runs: from 11 s (16 atoms, 96 k-points, spin-polarised, light settings) to 49 s (32 atoms, 54 k-points, spin-polarised, light settings) on 16 vCPUs (Intel Xeon), summing to 3.4 min.", "r²SCAN relaxation, 2 runs (16 atoms, 120 k-points, spin-polarised, 7 steps): 50 to 52 s each on 16 vCPUs (Intel Xeon).", "r²SCAN single point with band energies (16 atoms, 144 k-points, bands at 150 k-points): 25 s on 16 vCPUs (Intel Xeon).", "Together these used 94 vCPU-minutes."]}}